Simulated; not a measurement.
{"formula": "YScMg2", "space_group": "P4/mmm", "property": "electric field gradients and quadrupole couplings", "method": {"name": "r²SCAN", "program": "dft", "known_error": "In our tests on 74 crystals, none a known magnet or with a U, 83 quadrupole couplings lay typically 10% from the measured ones, but small ones can be far off, and in four salts with nearly degenerate d orbitals Fe's Mössbauer splittings were mostly 1.6 to 3 times too large."}, "notes": ["The gradients are for atoms at rest. Vzz is the tensor's principal value of largest size. A coupling is the size of eQVzz/h, for the isotope's tabulated quadrupole moment Q (Stone, IAEA, INDC(NDS)-0833, 2021).", "The gradients are those of the magnetic state, whose order, uneven filling of the orbitals or slight distortion can give a site a gradient or an asymmetry that the structure's symmetry forbids. Where it makes a site's atoms differ, the largest is given. An NQR line leaves out the hyperfine field of that order, which would split it."], "caution": "Some of these results are doubtful; see the notes after them.", "structure": {"cell": {"a": 3.7, "c": 7.458}, "sites": [["Y", "1a", 0, 0, 0], ["Sc", "1b", 0, 0, 0.5], ["Mg", "2h", 0.5, 0.5, 0.2699]], "relaxed_in": "r²SCAN", "starting_structure": "a calculated one from the Alexandria database"}, "values": {"sites": {"Y": {"Vzz_1e21_V_per_m2": -0.83, "asymmetry": 0.0}, "Sc": {"Vzz_1e21_V_per_m2": 0.6, "asymmetry": 0.0, "Vzz_axis": "along c", "isotope": "45Sc", "quadrupole_coupling_size_MHz": 3.21, "highest_NQR_line_MHz": 0.687}, "Mg": {"Vzz_1e21_V_per_m2": -0.07, "asymmetry": 0.0, "isotope": "25Mg", "quadrupole_coupling_size_MHz": 0.327, "highest_NQR_line_MHz": 0.098}}}, "ground_state": {"method": "r²SCAN", "program": "dft", "energy_above_hull_meV_per_atom": 12, "magnetic_order": "ferromagnetic", "kind_of_order_is_decided_in_this_method": false}, "notes_on_the_results": {"notes": ["At Y and Mg, a coarser mesh of k-points may change the gradient by up to a quarter, or by 0.04 × 10²¹ V/m² where it is small.", "The remaining notes are on the crystal's structure and ground state.", "The magnetic order is undecided, since the lowest states are too close to rank with confidence. DFT often gives a metal weak moments that the real one lacks, so this one's may not be real."]}, "run_times": {"this_property": ["r²SCAN single point with electric field gradients, 2 runs (4 atoms, spin-polarised): 4.2 min (3,872 k-points) and 7.3 min (9,680 k-points) on 16 vCPUs (AMD EPYC)."]}}